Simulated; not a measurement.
{"formula": "Cs2Li2ThSe4", "space_group": "C2/m", "property": "effective masses", "method": {"name": "r²SCAN+rVV10 without spin–orbit coupling or phonons, as the bare bands' conductivity masses, averaged over each edge's carriers at 300 K", "program": "The DFT code and BoltzTraP2 26.3.1", "known_error": "We have no test on the bands of thorium, whose masses depend strongly on the functional."}, "notes": ["A carrier's mass is the harmonic mean over directions.", "The distance to the next band is the least at one k-point, among the states within 0.1 eV of the edge.", "In reality an actinide's 5f bands are much changed by spin–orbit coupling and by correlation, which are left out, so the figures for any edge that is made of them are only a rough guide.", "Coordinates of k are in the reciprocal axes of the conventional cell.", "The remaining notes are on the crystal's structure and ground state.", "The gap in r²SCAN+rVV10 is typically 20 to 30% too narrow, by our tests."], "values": {"electron_mass_mₑ": 0.82, "electron_masses_by_direction_mₑ": {"along b": 0.5, "along c": 0.62, "normal to the bc plane": 26}, "electron_density_of_states_mass_mₑ": 1.5, "effective_density_of_conduction_states_at_300_K_per_cm3": 4.7e+19, "conduction_bottom_at": "zone-boundary point k = (1, 0, 0)", "distance_to_the_next_conduction_band_eV": 0.88, "hole_mass_mₑ": 1.5, "hole_masses_by_direction_mₑ": {"at 2° from a": 0.91, "along b": 1.9, "at 2° from the normal to the ab plane": 2.3}, "hole_density_of_states_mass_mₑ": 1.5, "effective_density_of_valence_states_at_300_K_per_cm3": 4.7e+19, "valence_top_at": "zone-boundary point k = (1, 0, −0.5)", "distance_to_the_next_valence_band_eV": 0.21}, "structure": {"cell": {"a": 15.838, "b": 4.366, "c": 8.232, "beta": 108.91}, "sites": [["Cs", "4i", 0.14, 0, 0.5632], ["Li", "4i", 0.3182, 0, 0.0143], ["Th", "2a", 0, 0, 0], ["Se", "4i", 0.1924, 0, 0.1534], ["Se", "4i", 0.4814, 0, 0.2256]], "relaxed_in": "r²SCAN+rVV10", "starting_structure": "a calculated one from the Alexandria database"}, "ground_state": {"method": "r²SCAN+rVV10", "program": "dft", "energy_above_hull_meV_per_atom": 0, "magnetic_order": "none"}, "run_times": {"this_property": ["r²SCAN+rVV10 single point with band energies, 5 runs (9 atoms, 36 k-points): from 7 s (bands at 58 k-points) to 21 s (bands at 320 k-points) on 16 vCPUs (Intel Xeon), summing to 65 s.", "BoltzTraP2, band interpolation and Boltzmann transport (9 atoms, 4 bands, 569 irreducible k-points): 5 s on 4 vCPUs (AMD EPYC).", "Together these used 18 vCPU-minutes."]}}